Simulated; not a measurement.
{"formula": "LiMnFeF6", "space_group": "P321", "property": "relaxed structure and formation energy", "method": {"name": "r²SCAN+U (U = 1.7 eV on Mn and 2.5 eV on Fe)", "program": "dft", "known_error": "On oxides and halides with a U in our tests, it missed measured formation enthalpies by 0.03 eV per atom and volumes by 1% on average. Its competing phases and elements may have used any of our builds. Put on one zero, their energies agreed within 0.13 meV per atom in nine of ten, but about one magnetic run in fifty ended in another state."}, "notes": ["A learned potential took the relaxation's first steps, and DFT finished it. No distortion of lower symmetry was looked for, except any that an order of spins or orbitals brings, so the crystal may be unstable against one.", "The hull is built from a list of measured and predicted phases of these elements, in the same method. Most of those were relaxed by a learned potential and then loosely by DFT, which in a few left the potential's cell as it was.", "The energies of the metals with a U, and of O₂, F₂ and Cl₂, each have a shift that is fitted to measured formation enthalpies.", "In our tests on fluorides of Cr and Co, the method favoured the metal's higher valence by about 0.2 eV per metal atom, which bears on the energy above the hull.", "A label such as Fe1 counts that element's sites, in the structure's order.", "The formation energy is relative to bcc Li, Mn's fitted energy, Fe's fitted energy and F₂'s fitted energy.", "In our tests on five chlorides and bromides, the gap in r²SCAN with a U was up to 1.5 eV too narrow. We have tested no fluoride, whose gap may be several eV too narrow.", "r²SCAN+U can choose the wrong magnetic order, or give one to a crystal that really has none."], "structure": {"cell": {"a": 8.715, "c": 4.721}, "sites": [["Li", "3e", 0.2959, 0, 0], ["Mn", "3f", 0.6367, 0, 0.5], ["Fe", "1b", 0, 0, 0.5], ["Fe", "2d", "1/3", "2/3", 0.9997], ["F", "6g", 0.0993, 0.8849, 0.7271], ["F", "6g", 0.1213, 0.5415, 0.7697], ["F", "6g", 0.2213, 0.7689, 0.2265]], "relaxed_in": "r²SCAN+U (U = 1.7 eV on Mn and 2.5 eV on Fe)", "before_relaxation": {"source": "a calculated one from the Materials Project", "space_group": "P321", "cell": {"a": 8.882, "c": 4.819}, "sites": [["Li", "3e", 0.2975, 0, 0], ["Mn", "3f", 0.6386, 0, 0.5], ["Fe", "1b", 0, 0, 0.5], ["Fe", "2d", "1/3", "2/3", 0.998], ["F", "6g", 0.099, 0.8864, 0.7248], ["F", "6g", 0.1228, 0.5432, 0.7706], ["F", "6g", 0.2219, 0.7678, 0.2217]]}}, "values": {"formation_energy_eV_per_atom": -2.882, "energy_above_hull_meV_per_atom": 12, "band_gap_eV": 2.08, "gap_is_direct": true, "least_direct_gap_eV": 2.08, "density_g_per_cm3": 3.72, "volume_Å3_per_atom": 11.5, "magnetic_order": "ferrimagnetic", "kind_of_order_is_decided_in_this_method": true, "net_moment_μB_per_formula_unit": 0.0, "dimensions_of_bonding": 3, "is_polar": false, "nearest_neighbours_Å": {"Fe–F": 1.94, "Li–F": 1.97, "Mn–F": 2.07}, "neighbours": {"Li": "6 F (2 at 1.97, 2 at 2.08 and 2 at 2.15 Å) [LiF₆ octahedron, angles 77 to 104°]", "Mn": "6 F (2 at 2.07, 2 at 2.12 and 2 at 2.17 Å) [MnF₆ octahedron, angles 74 to 98°]", "Fe1 and Fe2": "6 F at 1.94 Å [FeF₆ octahedron, angles 85 to 92°]", "F1, F2 and F3": "1 Fe at 1.94 Å, 1 Li at 1.97 to 2.15 Å and 1 Mn at 2.07 to 2.17 Å"}, "shortest_distances_of_other_pairs_Å": {"Li–Fe": 3.08, "Mn–Fe": 3.17, "Li–Mn": 3.75}, "lowest_mixture_of_other_formulas": [{"formula": "LiFeF4", "space_group": "Pbcn", "share_of_atoms": 0.667, "formation_energy_eV_per_atom": -2.828, "structure_is_from": "our own calculations"}, {"formula": "MnF2", "space_group": "P4_2/mnm", "share_of_atoms": 0.333, "formation_energy_eV_per_atom": -2.953, "structure_is_from": "the Materials Project"}], "energy_above_that_mixture_meV_per_atom": -13}, "notes_on_the_results": {"notes": ["Through its 6 F, Li shares edges with 2 Fe, and corners with 6 Mn and 2 Fe. Through its 6 F, Mn shares an edge with 1 Fe, and corners with 6 Li and 4 Fe. Through its 6 F, Fe1 shares edges with 3 Mn, and corners with 6 Li. Through its 6 F, Fe2 shares edges with 3 Li, and corners with 6 Mn.", "The crystal lies 12 meV per atom above another structure of this formula, one from the Materials Project in space group P321 too but with its atoms arranged differently. That structure has a formation energy of −2.895 eV per atom and 11.2 Å³ per atom, and is listed with 27 atoms in its primitive cell. On its own mesh of k-points, that structure's gap is 2.0 eV in r²SCAN+U (a full calculation may find another magnetic order, and a gap that differs by about 1 eV).", "Occupations of the d shells' natural orbitals, out of 1 for each spin, with U = 2.5 eV on Fe and 1.7 eV on Mn: Mn, majority 1.00 × 3, 0.99, 0.98 and minority 0.07 × 2, 0.02 × 3; Fe1, majority 1.00 × 2, 0.99 × 3 and minority 0.21 × 2, 0.08 × 3; Fe2, majority 0.99 × 5 and minority 0.21 × 2, 0.09 × 2, 0.08.", "The band gap is direct, at a point near k = (0.02, 0, 0.11). Both edges of the gap belong to the spin of the positive moments. The conduction bands are as low at Γ, to within 0.01 eV. Here k is in the reciprocal axes of the conventional cell."]}, "run_times": {"relaxation_and_ground_state": ["The learned potential PET-OMat, first guess at the structure, which DFT may not use (27 atoms): 8 s on 4 vCPUs (Intel Xeon).", "r²SCAN+U single point, 9 runs (27 atoms, spin-polarised): from 19 s (36 k-points, light settings) to 37 s (36 k-points) on 4 vCPUs (AMD EPYC), summing to 3.8 min.", "r²SCAN+U single point, 13 runs (spin-polarised): from 11 s (27 atoms, 36 k-points, light settings) to 31 s (54 atoms, 30 k-points, light settings) on 16 vCPUs (AMD EPYC), summing to 3.8 min.", "r²SCAN+U relaxation, 2 runs (27 atoms, 36 k-points, spin-polarised, 6 steps): 20 to 27 s each on 16 vCPUs (AMD EPYC).", "r²SCAN+U single point with band energies, 3 runs (27 atoms, 180 k-points, spin-polarised): from 30 s (bands at 24 k-points) to 46 s (bands at 55 k-points) on 16 vCPUs (AMD EPYC), summing to 1.9 min.", "Together these used 2.0 vCPU-hours."]}}